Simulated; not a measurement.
{"formula": "CdSb", "space_group": "Pbca", "property": "an insulator's band gap by Slater's half-occupation idea, a semilocal stand-in for GW", "method": {"name": "the DFT-1/2 method, starting from the crystal as relaxed in r²SCAN+rVV10", "program": "VASP 6.6.1; Quantum ESPRESSO 7.5 for the free atoms' tabulated potentials", "run_in": "PBEsol-1/2", "in_general": "Ferreira, Marques and Teles's method (2008) adds to PBEsol the change in an atom's potential on losing half an electron, cut off to give the widest gap. It is self-consistent, without spin–orbit coupling. Against Tran and Blaha's measured gaps (2017), ours average 0.3 eV too wide for 32 semiconductors (at worst 1.0), and too narrow for five wide-gap oxides (0.5), seven wide-gap halides (1.0), and copper(I) oxide and halides (0.9). Quantum ESPRESSO's atomic code gives that change in the potential, and VASP the levels. Our own scripts trim the change, add it to the PAW data, choose the shells and radii, and find the band edges.", "caveats": ["Its base functional and its rule for d shells were kept here partly because the alternatives overshot measured gaps further, and this crystal may have been among those compared."]}, "caution": "Some of these results are doubtful; see the notes after them.", "structure": {"cell": {"a": 6.495, "b": 8.283, "c": 8.573}, "sites": [["Cd", "8c", 0.0457, 0.1207, 0.1334], ["Sb", "8c", 0.1398, 0.574, 0.8966]], "relaxed_in": "r²SCAN+rVV10", "starting_structure": "a measured one from the Crystallography Open Database"}, "values": {"band_gap_in_PBEsol-1/2_in_eV": 0.36, "excess_of_the_least_direct_gap_over_the_band_gap_in_PBEsol-1/2_in_eV": 0.22}, "notes_on_the_results": {"notes": ["Band gap in PBEsol-1/2, by VASP, on the structure that r²SCAN+rVV10 gave: 0.36 eV, indirect, from a point near k = (0.43, 0, 0) to a point near k = (0, 0, 0.33). The least direct gap is 0.58 eV, at a point near k = (0.48, 0, 0). Here k is in the reciprocal axes of the conventional cell.", "In plain PBEsol, the valence top's projection on the atoms' orbitals is 70% Sb p and 13% Cd p. A quarter of an electron was taken from Sb 5p, since its atoms are bonded to corrected atoms and share the hole with them.", "The radius was scanned on a coarser k-mesh, where plain PBEsol gives no gap. With Sb 5p's potential cut off at 1.91, 2.23 and 2.61 Å, the gap is 0.30, 0.36 and 0.29 eV, so 2.22 Å was taken, at the peak of a curve through those.", "With the correction, Cd 4d holds 11% of the top on that mesh, short of the quarter from which a shell is corrected. Correcting it too would give 0.52 eV there, in place of 0.36. That threshold is only a convention, and a like crystal may fall on its other side.", "With the correction, the projection is 73% Sb p, 12% Cd p and 11% Cd d at the valence top, and 42% Cd s, 29% Sb s and 16% Sb p at the conduction bottom.", "Band gap in r²SCAN+rVV10 itself, by our DFT code in the ground state: 0.33 eV, indirect, from a point near k = (0.43, 0, 0) to a point near k = (0.28, 0.23, 0.13)."]}, "run_times": {"this_calculation": ["VASP, PBEsol-1/2 ground state and band-edge search, with the coarser runs that choose the correction (16 atoms, 54 k-points): 34 min on 16 vCPUs (Intel Xeon)."]}}